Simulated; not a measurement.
{"subject": "Diffusion of Ge in place of Ti, with one Ti vacancy, along the (011) twin boundary of TiSi2 (C54)", "series": ["Vacancies, alone or with a guest, diffusing along the (011) twin boundary of TiSi2 (C54), in which the moving element changes", "Diffusion of Ge in place of Ti, with one Ti vacancy, along grain boundaries of TiSi2 (C54), in which the boundary changes"], "method": "Plane-wave PAW r²SCAN, at a cutoff of 360 eV, with no spin–orbit coupling, zero-point energy, tunnelling or entropy. The periodic cell has 192 sites and one defect, 11.2 Å from its images. Its size is fixed, as are the atoms at its second boundary, 12.0 Å away. The perfect crystal's cell has 96 sites, and meshes that are about as dense. A learned potential proposed the defect's forms and the hops between them, some of several atoms at once, within about 4.5 Å of the boundary. An optimiser of ours then relaxed on r²SCAN's forces the forms that might be lowest, and the forms and saddles of the lowest routes, aiming at 0.03 eV/Å, on 4 k-points and with a Gaussian smearing of 0.25 eV. Those runs had no spin. It passed by those of the host's hops that the potential, corrected by the case's DFT results, put about 0.3 eV or more under their route's top. Hops in which atoms pass from site to site in a ring round the cell, or that take an antisite about half its width from the rest of the defect, were left out. Each relaxed hop was traced from end to end, in steps that move no atom by more than about 1 Å, so a short one may have no points but its ends and its top. No frequencies were calculated. Each energy is a single point on 22 k-points, with a search for lower electronic states, extrapolated from a smearing of 0.15 eV. There the program solves a few k-points and interpolates to the rest, and the search's trials take a coarser mesh. The other methods are such single points on r²SCAN's deciding structures, on 22 k-points, scaled to their own volume of TiSi2: PBEsol (330 eV, lengths × 0.996) and RPBE (330 eV, lengths × 1.0114). Lengths, charges and moments are r²SCAN's. A route is a chain of hops that carries Ge on without end, at least partly along the named direction, and its migration barrier is its highest point over that defect's lowest form. A guest and its vacancy or extra atom travel together, within about half the cell's width, so routes on which they part are left out. Of the host's atoms only Ti was sent from site to site, so forms and routes with antisites weren't sought, though any that turned up count. They could raise or lower the barrier. Each migration barrier counts from the lowest state in its own cell, so where the boundary binds the mover it can have a higher one than the crystal and still carry more.", "known_errors": "In random cases without a gap, a second search, twice as hard and on another potential, changed the easiest direction's value by 0.03 eV on average (2% of the mean value), and by over 0.1 eV in 4 of 32, and the other direction's by 0.02 eV on average (1% of the mean value), and by over 0.1 eV in 3 of 32. In tests, mostly of metals' grain boundaries, a new search in a cell of about twice the area changed the easiest direction's value by 0.15 eV on average (8% of the mean value), and by over 0.1 eV in 7 of 12, and the other direction's by 0.13 eV on average (6% of the mean value), and by over 0.1 eV in 3 of 11. One ordered boundary or interface at 0 K isn't a real one, which is more disordered and has many routes. ", "lab_check": "Too few measurements could be compared to pass or fail our migration barriers in conducting compounds. The mean error of r²SCAN was 1.56 eV for 3 loosely measured activation energies of guests in films of TiN (205% of their size, with all of ours too high). Such measurements disagree widely, and a film may have open gaps between its grains.", "clean_boundary": {"method": "r²SCAN", "crystal": "C54", "disorientation_deg": 88.03, "energy_J_m2": 0.273, "excess_volume_A": 0.12, "work_of_separation_J_m2": 3.71, "roomiest_hole_radius_A": 2.19, "roomiest_hole_radius_in_the_bulk_A": 1.74, "repeat_in_coincidence_cells": 1, "found_by": "A search of 1,394 trials on interatomic potentials, ranked by the learned PET-MAD, varied the grains' slide, the boundary's number of atoms and its repeat, at the crystal's composition. r²SCAN relaxed the lowest candidates, and this is the lowest of those that ended soundly, or the simplest that ties with it."}, "doubts": ["Some of these results are doubtful; see the notes after them."], "in_the_perfect_crystal": [{"defect": "Ge in place of Ti, with one Ti vacancy", "searched": {"PET-MAD": {"starts": 30, "forms": 24, "paths": 177}, "r²SCAN": {"forms": 6, "paths": 2, "further_tops_looked_at": 3}}, "forms": [{"form": "A", "Ge": {"neighbours_A": {"Si": [2.53, 2.53, 2.7, 2.93, 2.97, 2.98, 3.1, 3.17, 3.2], "Ti": [2.7, 2.71, 2.79]}, "next_atom_beyond_those_A": 3.58, "Voronoi_volume_A3": 16.9, "from_the_nearest_Ti_site_A": 2.2, "Bader_charge_e": -0.36}, "antisites": ["Ge on Si, 2.5 Å from the empty site", "Si on Ti, 4.6 Å from the empty site"], "element_of_the_empty_site": "Ti", "emptiest_Ti_site_before_it_was_emptied": {"neighbours_A": {"Si": [2.55, 2.55, 2.55, 2.55, 2.74, 2.74, 2.74, 2.74, 2.78, 2.78], "Ti": [3.19, 3.19, 3.19, 3.19]}, "next_atom_beyond_those_A": 4.18, "Voronoi_volume_A3": 14.0}, "nearest_atom_to_that_site_now_A": 0.34, "Ge_to_that_A": 2.99, "host_atoms_well_off_their_sites": 1, "over_the_lowest_form_eV": {"r²SCAN": 0.0}}, {"form": "B", "Ge": {"neighbours_A": {"Si": [2.51, 2.59, 2.71, 2.79, 2.82, 2.86, 3.12, 3.2, 3.22, 3.25], "Ti": [2.63, 2.78, 2.81]}, "next_atom_beyond_those_A": 4.1, "Voronoi_volume_A3": 15.7, "from_the_nearest_Ti_site_A": 2.52, "Bader_charge_e": -0.44}, "antisites": ["Ge on Si, 2.7 Å from the empty site", "Si on Ti, 4.6 Å from the empty site"], "element_of_the_empty_site": "Ti", "emptiest_Ti_site_before_it_was_emptied": {"neighbours_A": {"Si": [2.55, 2.55, 2.55, 2.55, 2.74, 2.74, 2.74, 2.74, 2.78, 2.78], "Ti": [3.19, 3.19, 3.19, 3.19]}, "next_atom_beyond_those_A": 4.18, "Voronoi_volume_A3": 14.0}, "nearest_atom_to_that_site_now_A": 2.3, "Ge_to_that_A": 2.7, "host_atoms_well_off_their_sites": 1, "over_the_lowest_form_eV": {"r²SCAN": 0.06}}, {"form": "C", "Ge": {"neighbours_A": {"Si": [2.54, 2.56, 2.8, 2.85, 2.96, 2.97, 3.0, 3.04], "Ti": [2.68, 2.72, 2.92]}, "next_atom_beyond_those_A": 3.3, "Voronoi_volume_A3": 17.1, "from_the_nearest_Ti_site_A": 2.19, "Bader_charge_e": -0.34}, "antisites": ["Ge on Si, 2.5 Å from the empty site", "Si on Ti, 4.9 Å from the empty site"], "element_of_the_empty_site": "Ti", "emptiest_Ti_site_before_it_was_emptied": {"neighbours_A": {"Si": [2.55, 2.55, 2.55, 2.55, 2.74, 2.74, 2.74, 2.74, 2.78, 2.78], "Ti": [3.19, 3.19, 3.19, 3.19]}, "next_atom_beyond_those_A": 4.18, "Voronoi_volume_A3": 14.0}, "nearest_atom_to_that_site_now_A": 0.21, "Ge_to_that_A": 2.85, "host_atoms_well_off_their_sites": 1, "over_the_lowest_form_eV": {"r²SCAN": 0.21}}, {"form": "D", "Ge": {"neighbours_A": {"Si": [2.52, 2.54, 2.85, 2.86, 2.99, 3.01], "Ti": [2.63, 2.63, 2.67]}, "next_atom_beyond_those_A": 3.21, "Voronoi_volume_A3": 17.1, "from_the_nearest_Ti_site_A": 2.42, "Bader_charge_e": -0.4}, "antisites": ["Ge on Si, 2.5 Å from the empty site", "Si on Ti, 2.5 Å from the empty site", "Si on Ti, 2.7 Å from the empty site"], "element_of_the_empty_site": "Si", "emptiest_Ti_site_before_it_was_emptied": {"neighbours_A": {"Si": [2.55, 2.55, 2.55, 2.55, 2.74, 2.74, 2.74, 2.74, 2.78, 2.78], "Ti": [3.19, 3.19, 3.19, 3.19]}, "next_atom_beyond_those_A": 4.18, "Voronoi_volume_A3": 14.0}, "nearest_atom_to_that_site_now_A": 0.41, "Ge_to_that_A": 3.01, "host_atoms_well_off_their_sites": 2, "over_the_lowest_form_eV": {"r²SCAN": 1.56}}], "main_hops": [{"hop": 1, "between_forms": ["D", "D"], "atoms_that_move_A": [["Ge", 2.88]], "Ge_at_the_top": {"neighbours_A": {"Si": [2.72, 2.72, 2.75, 2.76, 2.77, 2.77]}, "next_atom_beyond_those_A": 3.32, "Voronoi_volume_A3": 19.8, "Bader_charge_e": -0.16}, "top_over_its_two_ends_eV": {"r²SCAN": [0.51, 0.51]}, "top_over_the_lowest_form_eV": {"r²SCAN": 2.08}}, {"hop": 2, "between_forms": ["C", "B"], "atoms_that_move_A": [["Ti", 3.28]], "Ti_at_the_top": {"neighbours_A": {"Si": [2.42, 2.6, 2.61, 2.72, 2.76, 2.82], "Ge": [2.48]}, "next_atom_beyond_those_A": 3.66, "Voronoi_volume_A3": 18.0, "Bader_charge_e": 1.26}, "top_over_its_two_ends_eV": {"r²SCAN": [2.87, 3.02]}, "top_over_the_lowest_form_eV": {"r²SCAN": 3.08}}], "lowest_route_in_any_direction": {"hops_in_a_repeat": 14, "repeat_A": 4.88, "highest_hop": 2, "migration_barrier_eV": {"r²SCAN": 3.08, "PBEsol": 3.33, "RPBE": 2.95}}}], "at_the_boundary": [{"defect": "Ge in place of Ti, with one Ti vacancy", "searched": {"PET-MAD": {"starts": 59, "forms": 115, "paths": 501}, "r²SCAN": {"forms": 39, "paths": 26, "further_tops_looked_at": 19}}, "forms": [{"form": "A", "Ge": {"height_A": 0.0, "neighbours_A": {"Si": [2.64, 2.64, 2.8, 2.81, 2.84, 2.84, 2.87, 2.87, 2.97, 2.98], "Ti": [2.8, 3.31, 3.32]}, "next_atom_beyond_those_A": 3.82, "Voronoi_volume_A3": 16.8, "from_the_nearest_Ti_site_A": 0.51, "Bader_charge_e": -0.13}, "emptiest_Ti_site_before_it_was_emptied": {"height_A": 0.0, "neighbours_A": {"Si": [2.58, 2.58, 2.59, 2.59, 2.75, 2.75, 2.79, 2.79, 2.84, 2.84], "Ti": [3.22, 3.22, 3.24, 3.24]}, "next_atom_beyond_those_A": 4.2, "Voronoi_volume_A3": 15.1}, "nearest_atom_to_that_site_now_A": 2.5, "Ge_to_that_A": 3.7, "over_the_lowest_form_eV": {"r²SCAN": 0.0}}, {"form": "B", "Ge": {"height_A": 0.0, "neighbours_A": {"Si": [2.58, 2.58, 2.61, 2.62, 3.0, 3.0, 3.12, 3.13, 3.17, 3.17], "Ti": [2.78, 3.16, 3.16]}, "next_atom_beyond_those_A": 3.54, "Voronoi_volume_A3": 17.0, "from_the_nearest_Ti_site_A": 0.81, "Bader_charge_e": -0.15}, "emptiest_Ti_site_before_it_was_emptied": {"height_A": 0.0, "neighbours_A": {"Si": [2.58, 2.58, 2.59, 2.59, 2.75, 2.75, 2.79, 2.79, 2.84, 2.84], "Ti": [3.22, 3.22, 3.24, 3.24]}, "next_atom_beyond_those_A": 4.2, "Voronoi_volume_A3": 15.1}, "nearest_atom_to_that_site_now_A": 2.36, "Ge_to_that_A": 3.82, "over_the_lowest_form_eV": {"r²SCAN": 0.05}}, {"form": "C", "Ge": {"height_A": 1.96, "neighbours_A": {"Si": [2.58, 2.61, 2.67, 2.74, 2.85, 2.95, 3.14, 3.24, 3.32], "Ti": [2.64, 2.73, 2.83]}, "next_atom_beyond_those_A": 3.94, "Voronoi_volume_A3": 17.3, "from_the_nearest_Ti_site_A": 2.5, "Bader_charge_e": -0.38}, "antisites": ["Ge on Si, 2.8 Å from the empty site", "Si on Ti, 3.2 Å from the empty site"], "element_of_the_empty_site": "Ti", "emptiest_Ti_site_before_it_was_emptied": {"height_A": 0.0, "neighbours_A": {"Si": [2.58, 2.58, 2.59, 2.59, 2.75, 2.75, 2.79, 2.79, 2.84, 2.84], "Ti": [3.22, 3.22, 3.24, 3.24]}, "next_atom_beyond_those_A": 4.2, "Voronoi_volume_A3": 15.1}, "nearest_atom_to_that_site_now_A": 2.5, "Ge_to_that_A": 2.74, "host_atoms_well_off_their_sites": 1, "over_the_lowest_form_eV": {"r²SCAN": 0.07}}, {"form": "D", "Ge": {"height_A": 0.02, "neighbours_A": {"Si": [2.67, 2.69, 2.78, 2.79, 2.8, 2.82, 2.85, 2.86, 2.86, 2.87]}, "next_atom_beyond_those_A": 3.28, "Voronoi_volume_A3": 17.3, "from_the_nearest_Ti_site_A": 0.39, "Bader_charge_e": -0.02}, "emptiest_Ti_site_before_it_was_emptied": {"height_A": 0.0, "neighbours_A": {"Si": [2.58, 2.58, 2.59, 2.59, 2.75, 2.75, 2.79, 2.79, 2.84, 2.84], "Ti": [3.22, 3.22, 3.24, 3.24]}, "next_atom_beyond_those_A": 4.2, "Voronoi_volume_A3": 15.1}, "nearest_atom_to_that_site_now_A": 2.47, "Ge_to_that_A": 2.87, "over_the_lowest_form_eV": {"r²SCAN": 0.22}}, {"form": "E", "Ge": {"height_A": 0.02, "neighbours_A": {"Si": [2.64, 2.66, 2.78, 2.78, 2.84, 2.86, 2.89, 2.9, 2.99, 3.0], "Ti": [2.75, 3.28, 3.31]}, "next_atom_beyond_those_A": 3.67, "Voronoi_volume_A3": 16.7, "from_the_nearest_Ti_site_A": 0.52, "Bader_charge_e": -0.12}, "emptiest_Ti_site_before_it_was_emptied": {"height_A": 0.0, "neighbours_A": {"Si": [2.58, 2.58, 2.59, 2.59, 2.75, 2.75, 2.79, 2.79, 2.84, 2.84], "Ti": [3.22, 3.22, 3.24, 3.24]}, "next_atom_beyond_those_A": 4.2, "Voronoi_volume_A3": 15.1}, "nearest_atom_to_that_site_now_A": 2.47, "Ge_to_that_A": 5.41, "over_the_lowest_form_eV": {"r²SCAN": 0.39}}, {"form": "F", "Ge": {"height_A": 1.09, "neighbours_A": {"Si": [2.33, 2.49, 2.7, 2.83, 2.99], "Ti": [2.54, 2.74, 2.77, 2.78]}, "next_atom_beyond_those_A": 3.09, "Voronoi_volume_A3": 15.2, "from_the_nearest_Ti_site_A": 2.54, "Bader_charge_e": -0.69}, "antisites": ["Ge on Si, 4.2 Å from the empty site", "Si on Ti, 5.9 Å from the empty site"], "element_of_the_empty_site": "Ti", "emptiest_Ti_site_before_it_was_emptied": {"height_A": 0.0, "neighbours_A": {"Si": [2.58, 2.58, 2.59, 2.59, 2.75, 2.75, 2.79, 2.79, 2.84, 2.84], "Ti": [3.22, 3.22, 3.24, 3.24]}, "next_atom_beyond_those_A": 4.2, "Voronoi_volume_A3": 15.1}, "nearest_atom_to_that_site_now_A": 2.46, "Ge_to_that_A": 4.13, "host_atoms_well_off_their_sites": 1, "over_the_lowest_form_eV": {"r²SCAN": 0.63}}, {"form": "G", "Ge": {"height_A": 0.42, "neighbours_A": {"Si": [2.51, 2.53, 2.78, 2.82, 3.0, 3.07, 3.1, 3.1, 3.2], "Ti": [2.67, 2.89, 2.9]}, "next_atom_beyond_those_A": 3.68, "Voronoi_volume_A3": 17.4, "from_the_nearest_Ti_site_A": 0.51, "Bader_charge_e": -0.31}, "emptiest_Ti_site_before_it_was_emptied": {"height_A": 0.0, "neighbours_A": {"Si": [2.58, 2.58, 2.59, 2.59, 2.75, 2.75, 2.79, 2.79, 2.84, 2.84], "Ti": [3.22, 3.22, 3.24, 3.24]}, "next_atom_beyond_those_A": 4.2, "Voronoi_volume_A3": 15.1}, "nearest_atom_to_that_site_now_A": 2.37, "Ge_to_that_A": 3.49, "host_atoms_well_off_their_sites": 2, "over_the_lowest_form_eV": {"r²SCAN": 1.76}}, {"form": "H", "Ge": {"height_A": 0.36, "neighbours_A": {"Si": [2.51, 2.63, 2.68, 2.73, 2.78, 2.89, 2.91, 3.06, 3.17], "Ti": [2.56, 2.66, 3.17]}, "next_atom_beyond_those_A": 3.76, "Voronoi_volume_A3": 15.9, "from_the_nearest_Ti_site_A": 0.66, "Bader_charge_e": -0.31}, "antisites": ["Ti on Si, 2.8 Å from the empty site"], "atoms_between_sites": ["Si"], "element_of_the_empty_site": "Ti", "emptiest_Ti_site_before_it_was_emptied": {"height_A": 0.0, "neighbours_A": {"Si": [2.58, 2.58, 2.59, 2.59, 2.75, 2.75, 2.79, 2.79, 2.84, 2.84], "Ti": [3.22, 3.22, 3.24, 3.24]}, "next_atom_beyond_those_A": 4.2, "Voronoi_volume_A3": 15.1}, "nearest_atom_to_that_site_now_A": 2.44, "Ge_to_that_A": 5.07, "host_atoms_well_off_their_sites": 2, "over_the_lowest_form_eV": {"r²SCAN": 2.95}}], "main_hops": [{"hop": 1, "between_forms": ["F", "E"], "atoms_that_move_A": [["Ge", 3.64], ["Si", 2.85]], "Ge_at_the_top": {"height_A": 0.52, "neighbours_A": {"Si": [2.34, 2.43, 2.47, 2.64, 2.74, 2.95], "Ti": [2.51, 2.52, 2.73]}, "next_atom_beyond_those_A": 3.61, "Voronoi_volume_A3": 14.8, "Bader_charge_e": -0.72}, "top_over_its_two_ends_eV": {"r²SCAN": [1.57, 1.81]}, "top_over_the_lowest_form_eV": {"r²SCAN": 2.2}}, {"hop": 2, "between_forms": ["D", "E"], "atoms_that_move_A": [["Ti", 3.31]], "Ti_at_the_top": {"height_A": 0.0, "neighbours_A": {"Si": [2.45, 2.45, 2.65, 2.65, 2.71, 2.71, 3.05, 3.05]}, "next_atom_beyond_those_A": 3.62, "Voronoi_volume_A3": 19.0, "Bader_charge_e": 1.24}, "top_over_its_two_ends_eV": {"r²SCAN": [2.6, 2.43]}, "top_over_the_lowest_form_eV": {"r²SCAN": 2.82}}, {"hop": 3, "between_forms": ["one that isn't listed", "H"], "atoms_that_move_A": [["Ti", 2.78], ["Si", 2.02]], "Ti_at_the_top": {"height_A": 1.2, "neighbours_A": {"Si": [2.32, 2.42, 2.46, 2.53, 2.71], "Ge": [2.56], "Ti": [2.88]}, "next_atom_beyond_those_A": 3.03, "Voronoi_volume_A3": 17.0, "Bader_charge_e": 1.12}, "top_over_the_lowest_form_eV": {"r²SCAN": 3.21}}, {"hop": 4, "between_forms": ["H", "G"], "atoms_that_move_A": [["Ti", 2.02], ["Si", 1.0]], "Ti_at_the_top": {"height_A": 1.0, "neighbours_A": {"Si": [2.45, 2.57, 2.62, 2.63, 2.65], "Ge": [2.52], "Ti": [2.59, 2.91]}, "next_atom_beyond_those_A": 3.21, "Voronoi_volume_A3": 16.0, "Bader_charge_e": 1.13}, "top_over_its_two_ends_eV": {"r²SCAN": [0.34, 1.53]}, "top_over_the_lowest_form_eV": {"r²SCAN": 3.29}}], "lowest_route_along_[100]": {"hops_in_a_repeat": 18, "repeat_A": {"[100]": 4.78, "[01-1]": 0.0}, "highest_hop": 4, "migration_barrier_eV": {"r²SCAN": 3.29, "PBEsol": 3.51, "RPBE": 3.14}}, "lowest_route_along_[01-1]": {"hops_in_a_repeat": 18, "repeat_A": {"[100]": 0.0, "[01-1]": 5.92}, "highest_hop": 2, "migration_barrier_eV": {"r²SCAN": 2.82, "PBEsol": 2.77, "RPBE": 2.59}}}], "result": {"in the perfect crystal": {"migration_barrier_eV": {"r²SCAN": 3.08, "PBEsol": 3.33, "RPBE": 2.95}}, "along [100]": {"migration_barrier_eV": {"r²SCAN": 3.29, "PBEsol": 3.51, "RPBE": 3.14}}, "along [01-1]": {"migration_barrier_eV": {"r²SCAN": 2.82, "PBEsol": 2.77, "RPBE": 2.59}}, "segregation_energy_eV_negative_if_bound": {"r²SCAN": -1.34, "PBEsol": -1.23, "RPBE": -1.26}, "easiest_top_over_the_lowest_state_in_the_perfect_crystal_eV": {"r²SCAN": 1.48, "PBEsol": 1.54, "RPBE": 1.33}, "easiest_direction_less_the_perfect_crystal_eV": {"r²SCAN": -0.26, "PBEsol": -0.56, "RPBE": -0.36}, "agreement": "The methods agree on the sign. In r²SCAN, PBEsol and RPBE the migration barrier is lower along the boundary. They span 0.30 eV, or 54% of the largest.", "with_the_segregation_energy_counted": {"about": "That difference plus the segregation energy is the change in the activation energy of the flux that this defect carries, while it's dilute and in equilibrium with the perfect crystal. A strongly bound one soon fills its sites, and then gains less. Another defect may carry more.", "easiest_direction_less_the_perfect_crystal_eV": {"r²SCAN": -1.6, "PBEsol": -1.8, "RPBE": -1.62}, "agreement": "The methods agree on the sign. In r²SCAN, PBEsol and RPBE that flux has a lower activation energy along the boundary. They span 0.20 eV, or 11% of the largest."}, "log10_rates": {"about": "The common logarithm of (kT/h) exp(−E/kT), per second, with that migration barrier as E. The prefactor is assumed, and entropies and correlation are left out, so it may be off by a few powers of ten. It's for a defect that is already there.", "at_100_C": {"easiest direction": {"r²SCAN": -25.2, "PBEsol": -24.5, "RPBE": -22.1, "spread": 3.1}, "perfect crystal": {"r²SCAN": -28.7, "PBEsol": -32.1, "RPBE": -27.0, "spread": 5.1}}, "at_400_C": {"easiest direction": {"r²SCAN": -8.0, "PBEsol": -7.6, "RPBE": -6.2, "spread": 1.8}, "perfect crystal": {"r²SCAN": -9.9, "PBEsol": -11.8, "RPBE": -8.9, "spread": 2.9}}}}, "structures": {"of": "Ge in place of Ti, with one Ti vacancy, at the boundary, relaxed in r²SCAN", "cell_A": [[9.5577, 5.9227, 0.0], [-9.5577, 5.9227, 0.0], [0.0, 0.0, 23.9105]], "boundary_at_z_A": 11.96, "symbols": "Si Si Si Si Si Si Si Si Si Si Si Si Si Si Si Si Si Si Si Si Si Si Si Si Si Si Si Si Si Si Si Si Ti Ti Ti Ti Ti Ti Ti Ti Si Si Si Si Si Si Si Si Si Si Si Si Si Si Si Si Si Si Si Si Si Si Si Si Si Si Si Si Si Si Si Si Si Si Si Si Si Si Si Si Si Si Si Si Si Si Si Si Si Si Si Si Si Si Si Si Si Si Si Si Si Si Si Si Si Si Si Si Si Si Si Si Si Si Si Si Si Si Si Si Si Si Si Si Si Si Si Si Si Si Si Si Si Si Si Si Ti Ti Ti Ti Ti Ti Ti Ti Ti Ti Ti Ti Ti Ti Ti Ti Ti Ti Ti Ti Ti Ti Ti Ti Ti Ti Ti Ti Ti Ti Ti Ti Ti Ti Ti Ti Ti Ti Ti Ti Ti Ti Ti Ti Ti Ti Ti Ti Ti Ti Ti Ti Ti Ti Ge", "lowest_form_A": [[-1.78, 11.53, 1.15], [-3.0, 8.57, 1.15], [-0.6, 9.53, 1.99], [-4.18, 6.57, 1.99], [-0.6, 9.53, 21.92], [-4.18, 6.57, 21.92], [-3.0, 8.57, 22.76], [-1.78, 11.53, 22.76], [3.0, 5.61, 1.15], [1.78, 2.65, 1.15], [4.18, 3.61, 1.99], [0.6, 0.65, 1.99], [4.18, 3.61, 21.92], [0.6, 0.65, 21.92], [1.78, 2.65, 22.76], [3.0, 5.61, 22.76], [3.0, 11.53, 1.15], [1.78, 8.57, 1.15], [4.18, 9.53, 1.99], [0.6, 6.57, 1.99], [4.18, 9.53, 21.92], [0.6, 6.57, 21.92], [1.78, 8.57, 22.76], [3.0, 11.53, 22.76], [7.78, 11.53, 1.15], [6.56, 8.57, 1.15], [8.95, 9.53, 1.99], [5.38, 6.57, 1.99], [8.95, 9.53, 21.92], [5.38, 6.57, 21.92], [6.56, 8.57, 22.76], [7.78, 11.53, 22.76], [-4.14, 10.6, 0.0], [-0.64, 7.63, 0.0], [0.64, 4.67, 0.0], [4.14, 1.71, 0.0], [0.64, 10.6, 0.0], [4.14, 7.63, 0.0], [5.42, 10.6, 0.0], [8.92, 7.63, 0.0], [-4.19, 8.43, 3.98], [-0.59, 11.39, 3.97], [-1.79, 9.44, 5.02], [-2.99, 6.48, 5.02], [-1.79, 11.29, 6.92], [-2.99, 8.32, 6.93], [-4.19, 6.37, 7.98], [-0.61, 9.37, 7.95], [-4.15, 8.25, 9.97], [-0.52, 11.19, 9.92], [-1.62, 9.22, 10.79], [-3.12, 6.19, 10.75], [-3.12, 6.19, 13.16], [-1.62, 9.22, 13.12], [-4.15, 8.25, 13.94], [-0.52, 11.19, 13.99], [-0.6, 9.36, 15.96], [-4.19, 6.37, 15.94], [-2.99, 8.32, 16.98], [-1.79, 11.29, 16.99], [-2.99, 6.48, 18.89], [-1.79, 9.44, 18.89], [-0.59, 11.39, 19.94], [-4.19, 8.43, 19.93], [0.59, 2.5, 3.97], [4.19, 5.47, 3.98], [3.0, 3.52, 5.02], [1.79, 0.56, 5.01], [2.99, 5.35, 6.92], [1.79, 2.4, 6.92], [0.59, 0.46, 7.95], [4.19, 3.41, 7.98], [0.61, 2.28, 9.94], [4.19, 5.25, 9.95], [2.98, 3.25, 10.8], [1.67, 0.25, 10.8], [1.67, 0.25, 13.11], [2.98, 3.25, 13.11], [0.61, 2.28, 13.97], [4.19, 5.25, 13.96], [4.19, 3.41, 15.93], [0.59, 0.46, 15.96], [1.79, 2.4, 16.99], [2.99, 5.35, 16.99], [1.79, 0.56, 18.9], [3.0, 3.52, 18.89], [4.19, 5.46, 19.93], [0.6, 2.5, 19.94], [0.59, 8.43, 3.98], [4.19, 11.39, 3.97], [2.99, 9.44, 5.01], [1.79, 6.48, 5.02], [2.99, 11.28, 6.91], [1.78, 8.32, 6.92], [0.59, 6.38, 7.99], [4.18, 9.34, 7.98], [0.54, 8.2, 9.83], [4.15, 11.19, 9.96], [3.01, 9.21, 10.79], [1.9, 6.11, 10.8], [1.9, 6.11, 13.12], [3.01, 9.21, 13.12], [0.54, 8.2, 14.08], [4.15, 11.19, 13.95], [4.18, 9.33, 15.93], [0.59, 6.38, 15.93], [1.78, 8.32, 17.0], [2.99, 11.28, 17.0], [1.79, 6.48, 18.89], [2.99, 9.44, 18.9], [4.19, 11.39, 19.94], [0.59, 8.43, 19.93], [5.36, 8.43, 3.98], [8.96, 11.39, 3.97], [7.77, 9.44, 5.01], [6.56, 6.48, 5.01], [7.77, 11.27, 6.92], [6.56, 8.32, 6.91], [5.36, 6.38, 7.98], [8.97, 9.3, 7.93], [5.37, 8.22, 9.96], [8.96, 11.04, 9.82], [7.74, 9.14, 10.8], [6.59, 6.22, 10.8], [6.59, 6.21, 13.11], [7.74, 9.14, 13.11], [5.37, 8.22, 13.96], [8.96, 11.04, 14.1], [8.97, 9.3, 15.98], [5.36, 6.38, 15.94], [6.56, 8.32, 17.0], [7.77, 11.27, 17.0], [6.56, 6.48, 18.9], [7.77, 9.44, 18.9], [8.97, 11.39, 19.94], [5.36, 8.43, 19.93], [-1.78, 7.5, 3.02], [-3.0, 10.46, 3.03], [-0.6, 7.39, 5.97], [-4.18, 10.36, 5.98], [-2.98, 10.27, 8.94], [-1.78, 7.28, 8.91], [-4.13, 10.11, 11.95], [-2.98, 10.27, 14.97], [-1.77, 7.29, 15.0], [-4.18, 10.36, 17.93], [-0.6, 7.39, 17.94], [-1.78, 7.5, 20.88], [-3.0, 10.46, 20.89], [3.0, 1.57, 3.02], [1.78, 4.53, 3.03], [4.19, 1.48, 5.98], [0.6, 4.43, 5.96], [1.78, 4.32, 8.9], [2.98, 1.38, 8.93], [4.16, 1.23, 11.96], [0.6, 4.16, 11.96], [1.78, 4.32, 15.01], [2.98, 1.38, 14.98], [0.6, 4.43, 17.95], [4.19, 1.48, 17.93], [3.0, 1.58, 20.89], [1.78, 4.53, 20.89], [3.0, 7.5, 3.03], [1.78, 10.46, 3.02], [4.17, 7.4, 5.98], [0.6, 10.37, 5.96], [1.78, 10.26, 8.88], [2.97, 7.31, 8.94], [4.12, 7.17, 11.96], [1.78, 10.25, 15.03], [2.97, 7.31, 14.97], [0.6, 10.37, 17.94], [4.17, 7.4, 17.94], [3.0, 7.5, 20.88], [1.78, 10.46, 20.89], [7.78, 7.5, 3.02], [6.56, 10.46, 3.02], [8.96, 7.4, 5.95], [5.37, 10.36, 5.98], [6.57, 10.25, 8.91], [7.77, 7.29, 8.91], [8.94, 7.18, 11.96], [5.4, 10.12, 11.96], [6.57, 10.25, 15.0], [7.77, 7.3, 15.0], [5.38, 10.36, 17.93], [8.96, 7.4, 17.96], [7.78, 7.5, 20.88], [6.55, 10.46, 20.89], [-0.63, 6.66, 11.96]], "top_of_the_easiest_route_A": [[-1.78, 11.53, 1.15], [-3.0, 8.57, 1.15], [-0.6, 9.53, 1.99], [-4.18, 6.57, 1.99], [-0.6, 9.53, 21.92], [-4.18, 6.57, 21.92], [-3.0, 8.57, 22.76], [-1.78, 11.53, 22.76], [3.0, 5.61, 1.15], [1.78, 2.65, 1.15], [4.18, 3.61, 1.99], [0.6, 0.65, 1.99], [4.18, 3.61, 21.92], [0.6, 0.65, 21.92], [1.78, 2.65, 22.76], [3.0, 5.61, 22.76], [3.0, 11.53, 1.15], [1.78, 8.57, 1.15], [4.18, 9.53, 1.99], [0.6, 6.57, 1.99], [4.18, 9.53, 21.92], [0.6, 6.57, 21.92], [1.78, 8.57, 22.76], [3.0, 11.53, 22.76], [7.78, 11.53, 1.15], [6.56, 8.57, 1.15], [8.95, 9.53, 1.99], [5.38, 6.57, 1.99], [8.95, 9.53, 21.92], [5.38, 6.57, 21.92], [6.56, 8.57, 22.76], [7.78, 11.53, 22.76], [-4.14, 10.6, 0.0], [-0.64, 7.63, 0.0], [0.64, 4.67, 0.0], [4.14, 1.71, 0.0], [0.64, 10.6, 0.0], [4.14, 7.63, 0.0], [5.42, 10.6, 0.0], [8.92, 7.63, 0.0], [-4.2, 8.43, 3.97], [-0.6, 11.38, 3.96], [-1.79, 9.44, 5.0], [-3.0, 6.48, 5.0], [-1.8, 11.28, 6.9], [-3.0, 8.32, 6.91], [-4.2, 6.37, 7.98], [-0.6, 9.35, 7.95], [-4.2, 8.24, 9.95], [-0.57, 11.13, 9.86], [-1.71, 9.2, 10.8], [-3.15, 6.22, 10.76], [-3.14, 6.22, 13.15], [-1.7, 9.2, 13.11], [-4.2, 8.25, 13.96], [-0.58, 11.13, 14.05], [-0.6, 9.35, 15.96], [-4.2, 6.37, 15.93], [-3.0, 8.32, 17.0], [-1.8, 11.28, 17.01], [-3.0, 6.48, 18.91], [-1.79, 9.43, 18.91], [-0.6, 11.38, 19.95], [-4.2, 8.43, 19.94], [0.6, 2.5, 3.96], [4.19, 5.47, 3.97], [3.0, 3.52, 5.0], [1.79, 0.54, 5.0], [3.0, 5.36, 6.9], [1.79, 2.39, 6.88], [0.6, 0.37, 7.9], [4.18, 3.4, 7.96], [0.56, 2.19, 9.51], [4.2, 5.28, 9.94], [2.98, 3.3, 10.79], [1.84, 0.09, 10.8], [1.83, 0.09, 13.11], [2.98, 3.3, 13.12], [0.56, 2.19, 14.4], [4.2, 5.28, 13.97], [4.18, 3.4, 15.95], [0.6, 0.37, 16.01], [1.79, 2.39, 17.02], [3.0, 5.36, 17.02], [1.79, 0.54, 18.91], [3.0, 3.52, 18.91], [4.19, 5.47, 19.94], [0.6, 2.5, 19.95], [0.59, 8.42, 3.96], [4.19, 11.39, 3.97], [3.0, 9.43, 5.0], [1.79, 6.48, 5.0], [3.0, 11.26, 6.9], [1.79, 8.32, 6.91], [0.6, 6.38, 7.94], [4.2, 9.33, 7.97], [0.57, 8.18, 9.84], [4.18, 11.14, 9.95], [2.98, 9.15, 10.8], [1.8, 6.05, 10.77], [1.79, 6.05, 13.14], [2.98, 9.15, 13.11], [0.57, 8.17, 14.07], [4.18, 11.14, 13.96], [4.2, 9.32, 15.94], [0.6, 6.38, 15.98], [1.79, 8.32, 17.0], [3.0, 11.26, 17.01], [1.79, 6.48, 18.91], [3.0, 9.44, 18.91], [4.19, 11.39, 19.94], [0.59, 8.42, 19.95], [5.37, 8.43, 3.97], [8.96, 11.39, 3.96], [7.77, 9.44, 5.0], [6.56, 6.48, 5.0], [7.75, 11.31, 6.9], [6.57, 8.32, 6.91], [5.37, 6.37, 7.97], [8.91, 9.38, 7.9], [5.42, 8.21, 9.97], [9.02, 11.11, 9.81], [7.87, 9.15, 10.8], [6.55, 6.18, 10.78], [6.55, 6.18, 13.13], [7.88, 9.15, 13.11], [5.42, 8.21, 13.94], [9.02, 11.12, 14.1], [8.91, 9.38, 16.02], [5.37, 6.37, 15.94], [6.57, 8.32, 17.0], [7.74, 11.31, 17.02], [6.56, 6.48, 18.91], [7.77, 9.44, 18.9], [8.97, 11.39, 19.95], [5.36, 8.43, 19.94], [-1.78, 7.5, 3.02], [-3.0, 10.46, 3.02], [-0.6, 7.41, 5.96], [-4.18, 10.36, 5.97], [-2.99, 10.24, 8.91], [-1.8, 7.29, 8.89], [-4.15, 10.09, 11.96], [-2.99, 10.24, 15.0], [-1.8, 7.29, 15.02], [-4.18, 10.36, 17.94], [-0.6, 7.41, 17.96], [-1.78, 7.5, 20.89], [-3.0, 10.46, 20.89], [3.0, 1.57, 3.02], [1.78, 4.54, 3.02], [4.18, 1.47, 5.96], [0.6, 4.44, 5.94], [1.77, 4.32, 8.85], [2.97, 1.36, 8.94], [4.09, 1.26, 11.96], [1.76, 4.32, 15.06], [2.97, 1.37, 14.97], [0.6, 4.44, 17.97], [4.17, 1.47, 17.95], [3.0, 1.57, 20.89], [1.78, 4.53, 20.89], [3.0, 7.5, 3.02], [1.78, 10.46, 3.02], [4.18, 7.4, 5.97], [0.6, 10.35, 5.93], [1.79, 10.22, 8.89], [2.98, 7.3, 8.94], [4.15, 7.14, 11.96], [0.62, 10.01, 11.96], [1.79, 10.22, 15.03], [2.98, 7.3, 14.97], [0.6, 10.35, 17.98], [4.18, 7.4, 17.94], [3.0, 7.5, 20.89], [1.78, 10.46, 20.89], [7.78, 7.5, 3.02], [6.56, 10.46, 3.02], [8.96, 7.39, 5.95], [5.38, 10.36, 5.97], [6.6, 10.26, 8.95], [7.78, 7.28, 8.89], [10.02, 7.97, 11.96], [5.48, 10.07, 11.96], [6.6, 10.26, 14.97], [7.78, 7.28, 15.02], [5.38, 10.36, 17.94], [8.96, 7.39, 17.97], [7.78, 7.5, 20.89], [6.56, 10.46, 20.89], [-0.56, 6.87, 11.94]]}, "notes_on_the_results": {"doubts": ["For Ge in place of Ti, with one Ti vacancy, at the boundary: its route along [100] passes a form with an atom on another element's site, and such routes weren't sought systematically.", "For Ge in place of Ti, with one Ti vacancy, at the boundary: its route along [01-1] passes a form with an atom on another element's site, and such routes weren't sought systematically.", "For Ge in place of Ti, with one Ti vacancy, in the perfect crystal: its lowest form has an atom on another element's site, and might come apart. Such forms weren't sought systematically, so other cells may have one that was missed. In r²SCAN, at the relaxations' settings, it lies 0.10 eV under the lowest relaxed form with none, from which its barriers would be that much lower. The relaxed hops of its routes don't pass that form, so its barriers assume equilibrium between the forms, and leaving it may take more.", "For Ge in place of Ti, with one Ti vacancy, in the perfect crystal: its route in any direction passes a form with an atom on another element's site, and such routes weren't sought systematically."]}, "run_times": ["search for forms and paths on the learned potential PET-MAD, 3 runs (191 atoms): 53 to 10,518 s each on 16 vCPUs (AMD EPYC, AMD EPYC 9755).", "r²SCAN relaxations of forms, paths and saddles in the DFT code, 22 runs (191 atoms): 12 to 206 s each on one H100.", "force constants on the learned potential PET-MAD, from which DFT's optimiser starts, 16 runs (191 atoms): 53 to 398 s each on 8 vCPUs (AMD EPYC, AMD EPYC 9755, Intel Xeon).", "search for forms and paths on the learned potential PET-MAD, 20 runs (95 to 191 atoms): 2 to 1,715 s each on 8 vCPUs (AMD EPYC, AMD EPYC 9755, Intel Xeon).", "r²SCAN single point, with a search for lower electronic states, in the DFT code, 12 runs (191 atoms): 31 to 43 s each on one H100.", "PBEsol stresses of the perfect crystal, for its lattice, in the DFT code (6 atoms): 76 s on 16 vCPUs (AMD EPYC).", "PBEsol single point, with a search for lower electronic states, in the DFT code, 4 runs (191 atoms): 21 s each on one H100.", "RPBE stresses of the perfect crystal, for its lattice, in the DFT code (6 atoms): 59 s on 16 vCPUs (AMD EPYC).", "RPBE single point, with a search for lower electronic states, in the DFT code, 4 runs (191 atoms): 21 to 23 s each on one H100.", "r²SCAN single point, with a search for lower electronic states, in the DFT code (192 atoms): 27 s on one H200.", "PBEsol single point, with a search for lower electronic states, in the DFT code (192 atoms): 19 s on one H200.", "RPBE single point, with a search for lower electronic states, in the DFT code (192 atoms): 24 s on one H200.", "r²SCAN relaxations of forms, paths and saddles in the DFT code, 6 runs (95 atoms): 244 to 1,322 s each on 8 vCPUs (AMD EPYC 9755).", "r²SCAN single point, with a search for lower electronic states, in the DFT code, 7 runs (95 to 96 atoms): 278 to 500 s each on 8 vCPUs (AMD EPYC, AMD EPYC 9755).", "PBEsol single point, with a search for lower electronic states, in the DFT code, 3 runs (95 to 96 atoms): 115 to 221 s each on 8 vCPUs (AMD EPYC, AMD EPYC 9755).", "RPBE single point, with a search for lower electronic states, in the DFT code, 3 runs (95 to 96 atoms): 99 to 195 s each on 8 vCPUs (AMD EPYC, AMD EPYC 9755)."]}